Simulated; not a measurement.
{"material": "amorphous In₄₆Zn₃₅Sn₁₉ oxide", "nominal_atomic_percent": {"In": 19.01, "O": 58.68, "Sn": 7.85, "Zn": 14.46}, "how_its_cells_were_made": "The learned potential PET-MAD-S 1.6 cooled 6 melts of about 102 atoms (starting temperature 3100 to 3900 K) at 68 to 85 K/ps, with its pressure corrected to DFT's, to 45% of their starting temperature, and then to 300 K in a few ps. VASP, in r²SCAN+rVV10 without spin, then relaxed each glass's atoms and volume at 0 K. Springs kept the hot anions from pairing. So fast a quench leaves more disorder than a real glass has, and the composition may really crystallise or unmix.", "cells": 6, "density": {"method": "The volume that VASP's r²SCAN+rVV10 gave after the learned potential's quench.", "known_error": "It was 4% from the measured density (root mean square) in 45 oxide glasses and dense films.", "g_per_cm3": 6.46}, "thermal_conductivity": {"method": "Calculated by the harmonic theory of Allen and Feldman, in r²SCAN+rVV10 without spin, by our plane-wave PAW DFT code. That relaxed each cell's atoms again at its volume, to 0.003 eV/Å, and found its force constants by perturbation theory, at 500 eV and Γ. They were interpolated to 4×4×4 wavevectors, with the long-ranged forces of the Born charges. A mode's diffusivity sums its couplings to the others by the heat flux, and we gave that sum's delta function a Gaussian's standard deviation of 0.92 to 1 meV, which is four spacings of the lower half of the modes. The modes have Bose–Einstein statistics, and the structure is frozen at every temperature. Anharmonicity, the long free paths of sound waves, any electrons' heat and a film's interfaces are left out.", "known_error": "It usually reads low, and it failed its check on films. For about 55 bulk oxide glasses at room temperature, it gave a median 0.8 of the measured value, and 0.65 to 1.1 for eight in ten. About a quarter of those were measured as diffusivities, which we multiplied by our own heat capacities. For 19 oxide and nitride films the median was 0.8 too, but that range was 0.5 to 1.6, and it predicted the changes between one laboratory's films no better than assuming none. In–Zn and In–Ga–Zn oxides read 0.45 to 0.75, and no oxide of Hf or Zr could be checked. Other temperatures are nearly unchecked, and the cold values can be much lower still, as Si₃N₄'s was at 100 K.", "numerical_tests": "In tests on three to fourteen oxide cells each, other k-points, a higher cutoff or HSE06 moved the value at 300 K by under 2%. Twice the atoms moved Al₂O₃'s by 2%, and SiO₂'s by −1 ± 8%. VASP's force constants, with our own sum, agreed within 3% in two cells.", "cautions": ["Some of these results are doubtful; see the notes after them."], "at_300_k_w_per_m_k": 0.803, "its_standard_error_over_the_cells": 0.01, "by_cell_at_300_k_w_per_m_k": {"1": 0.816, "2": 0.783, "3": 0.84, "4": 0.816, "5": 0.798, "6": 0.762}, "thermal_diffusivity_at_300_k_mm2_per_s": 0.314, "by_temperature_w_per_m_k": {"100 K": 0.453, "150 K": 0.594, "200 K": 0.691, "250 K": 0.757, "300 K": 0.803, "400 K": 0.857, "500 K": 0.886, "600 K": 0.903}, "notes_on_the_results": {"cautions": ["In cell 2, the Bragg reflections are near or over our limit for a glass, so there may be some crystalline order."]}}, "minimum_thermal_conductivity": {"method": "Cahill and Pohl's formula, for comparison, with the speeds of sound from Voigt's averages of VASP's r²SCAN+rVV10 elastic constants. For those a learned potential proposed how the ions follow a strain.", "known_error": "For about 75 oxides and nitrides, the value at 300 K was a median 1.0 times the measured one, and 0.7 to 1.6 for eight in ten. Such cells' Young's moduli average about a fifth under the measured ones, so the speeds are probably a tenth low.", "longitudinal_and_transverse_speeds_km_per_s": [4.96, 2.49], "at_300_k_w_per_m_k": 0.91, "at_high_temperature_w_per_m_k": 1.0}, "thermodynamics": {"method": "Our harmonic sums over the same r²SCAN+rVV10 modes of our DFT code, at constant volume.", "known_error": "They weren't checked against measurements. They leave out anharmonicity, expansion, the glass transition and the configurational entropy.", "heat_capacity_j_per_g_k": {"100 K": 0.181, "150 K": 0.26, "200 K": 0.321, "250 K": 0.364, "300 K": 0.395, "400 K": 0.434, "500 K": 0.455, "600 K": 0.467}, "vibrational_entropy_at_300_k_j_per_k_and_mole_of_atoms": 22.3, "zero_point_energy_mev_per_atom": 60.8}, "vibrations": {"method": "Our sums over the same harmonic r²SCAN+rVV10 modes and Allen–Feldman diffusivities of our DFT code, with the cells pooled. A participation ratio is 1 where all atoms share a mode's energy equally.", "known_error": "They weren't checked against measurements. In four cells of various glasses, VASP's wavenumbers agreed within about 5 cm⁻¹ (root mean square). So small a cell describes the lowest band poorly, and overstates a localised mode's participation ratio.", "columns": ["per cent of the modes", "their mean diffusivity in mm²/s", "per cent of the conductivity at 300 K", "their mean participation ratio at Γ", "per cent of the infrared intensity at Γ, by the Born charges of every cell"], "by_wavenumber_per_cm": {"0 to 50": [1.9, 0.843, 6.4, 0.19, 0.2], "50 to 100": [9.8, 0.453, 17.7, 0.28, 1.1], "100 to 150": [12.8, 0.396, 19.8, 0.32, 2.4], "150 to 200": [9.7, 0.37, 13.6, 0.36, 4.1], "200 to 250": [9.0, 0.28, 9.2, 0.38, 5.4], "250 to 300": [7.2, 0.197, 5.0, 0.34, 9.0], "300 to 350": [6.3, 0.211, 4.4, 0.28, 12.6], "350 to 400": [6.4, 0.236, 4.7, 0.25, 15.1], "400 to 450": [6.6, 0.26, 4.9, 0.27, 16.5], "450 to 500": [6.7, 0.279, 4.9, 0.28, 11.7], "500 to 550": [6.4, 0.252, 3.9, 0.25, 8.1], "550 to 600": [6.1, 0.219, 2.9, 0.24, 6.2], "600 to 650": [5.6, 0.168, 1.9, 0.17, 3.4], "650 to 700": [3.4, 0.092, 0.6, 0.09, 2.6], "700 to 750": [1.6, 0.037, 0.1, 0.05, 1.2], "750 to 800": [0.3, 0.005, 0.0, 0.02, 0.3], "800 to 850": [0.1, 0.001, 0.0, 0.02, 0.0]}}, "dielectric_response": {"method": "Perturbation theory in r²SCAN+rVV10 by our DFT code, on a shifted 2×2×2 mesh, with the ions' part from the harmonic modes at Γ. One soft mode can dominate that part in a cell, so these are medians over every cell.", "known_error": "These weren't themselves checked against measurements. In 356 oxide cells both constants were a median 2% above those of a method in VASP, whose static constant erred by about 25% against measured oxides. That one was 1.6 to 1.8 times too high for five of nine films with much La or Zr, and only 0.4 to 0.6 of the four highest measured constants, those of Nb₂O₅, SrTa₂O₆, LaLuO₃ and a bismuth borate.", "electronic_dielectric_constant": 4.42, "static_dielectric_constant": 15.3, "mean_born_charges_e": {"In": 3.25, "O": -2.11, "Sn": 3.95, "Zn": 2.17}}, "run_times": ["r²SCAN+rVV10 relaxation, perturbation theory with a field and Allen–Feldman sums in our DFT code, 6 runs (97 to 104 atoms): 518 to 776 s each on 16 vCPUs (AMD EPYC)."]}